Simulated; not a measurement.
{"material": "I4₁/amd Mo₂N(001) on I4/mmm Gd₂BiO₂(001)", "family": "joints between two conductors", "design": {"substrate": "Gd2BiO2", "film": "Mo2N", "fit": 1}, "method": "One abrupt interface between two stoichiometric slabs in vacuum, at 0 K, with the film strained to the substrate. Indices are on the axes of each space group's standard setting. Each crystal was relaxed beforehand in r²SCAN+rVV10 in VASP. The learned potential PET-MAD ranked its faces and endings, and with D3 chose the arrangement, and but for magnetic metals and some other magnets set the film's thinning and inner displacements and each slab's far face, which DFT holds as they are. r²SCAN+rVV10 in our DFT code (PAW, 480 eV, dipole correction) relaxed up to 6 Å on each side of the interface, and the same atoms of each slab alone, for up to three pairs of endings. The values are those of the pair with the highest work of separation less the cost of its two cuts, which is the potential's less what the bare slabs gain in DFT.", "check_against_measurements": {"summary": "The works were compared with published values for 30 pairs. The 6 pairs of solid elements, whose values rest on estimated surface energies, were 0.27 J/m² off (root mean square), but the 24 of a metal on a carbide, nitride or boride, mostly measured as liquid drops and then raised by 28% (the median by which the solid metals' calculated surface energies exceed their liquids' measured surface tensions), were 1.3 J/m² too high on average, and their differences hardly beat predicting none (1.15 against 1.26 J/m²). The work functions of 41 faces, nearly all of elements, were 0.31 eV off, and 0.11 eV too low on average. Works between other compounds, and the distance, are unchecked. About a fifth of the library was added after this comparison: most of its magnets, ordered alloys and semimetals, every crystal of over 24 atoms, and those with Pr, Nd or a noble gas.", "properties": {"work of separation": {"bar": "missed, with an error in a change of 1.18 J/m², against a bar of 0.45 and 1.44 for predicting no change", "least_change_taken_as_resolved": "1.45 J/m²"}, "contact potential": {"bar": "missed, with an error in a change of 0.41 eV, against a bar of 0.30 and 0.82 for predicting no change", "least_change_taken_as_resolved": "0.45 eV"}}}, "known_limit": "Where our DFT code holds a lanthanide's 4f shell in the core, it uses pslibrary's PAW files with an added f projector. That projector was set by agreement with VASP, so a repeat in VASP isn't wholly independent.", "warnings": ["The 4f electrons of Gd are held in the core, as for a trivalent atom, by pslibrary's PAW files with an added f projector that was set by agreement with VASP.", "Nothing tests how far the two crystals would react in time, or whether this interface could be grown. Other faces, endings or oxygen contents can give very different values."], "substrate": {"formula": "Gd2BiO2", "space_group": "I4/mmm", "lattice_lengths_A": [3.882, 3.882, 13.511], "face": "(001)", "cells_in_the_ending": 1, "outer_planes_before_relaxing": "Bi, Gd at 2.3 Å", "on_the_relaxed_bare_face": "each element's outermost atom lies at a depth of 0.0 Å for Bi, 2.5 Å for Gd and 3.6 Å for O", "bare_work_function_eV": 5.02}, "film": {"formula": "Mo2N", "space_group": "I4_1/amd", "lattice_lengths_A": [4.255, 4.255, 7.913], "face": "(001)", "cells_in_the_ending": 1, "outer_planes_before_relaxing": "Mo₂N, Mo₂N at 2.1 Å", "on_the_relaxed_bare_face": "each element's outermost atom lies at a depth of 0.0 Å for N and 0.2 Å for Mo", "note": "The lattice lengths are the unstrained crystal's, and the bare levels the strained film's.", "bare_work_function_eV": 3.71}, "fit": "4 cells of Mo₂N(001) on 5 of Gd₂BiO₂(001), with [010] along [2-10], in 75.4 Å² and 122 atoms; the film is strained by +2.0% and +2.0% in the plane and −1.8% along its normal", "values": {"work_of_separation_J_per_m2": 2.09, "shortest_distance_across_A": 2.8, "contact_potential_eV": -1.31}, "standard_errors": {"work_of_separation_J_per_m2": 0.05, "contact_potential_eV": 0.49, "shortest_distance_across_A": 0.05}, "definitions": {"work_of_separation_J_per_m2": "The energy to part the interface into two relaxed slabs, with the film still strained.", "shortest_distance_across_A": "The shortest distance between an atom of the substrate and one of the film.", "contact_potential_eV": "The film's work function less the substrate's, on the bare faces that join.", "standard_errors": "Rough allowances for tied endings, a field in a slab, charge in r²SCAN's bands or a semimetal's gap on the k-mesh. They aren't statistical, and leave out the method's own error."}, "search": ["the learned potential PET-MAD, with D3's dispersion, relaxed 32 placings of 2 pairs of endings, and has a work of separation of 2.10 J/m² for this one", "Gd₂BiO₂ ends, before relaxing and in one cell of its face, in Bi, Gd at 2.3 Å", "Mo₂N ends, before relaxing and in one cell of its face, in Mo₂N, Mo₂N at 2.1 Å", "the potential has no spin, and was given Y in place of Gd"], "other_endings": ["in the same DFT with Gd₂BiO₂ ending in Gd, O₂ at 1.1 Å, Gd at 2.3 Å, which ranks 0.01 J/m² behind: contact potential −0.32 eV and work of separation 2.19 J/m², with a bare work function of 4.04 eV for Gd₂BiO₂ and N–Gd nearest across (its joined cell's furthest atom, of N, moved 0.29 Å)", "another pair of endings ties with the first, in this ranking or in the potential's alone, so its values could have come first"], "bonding": "shortest distance across 2.80 Å (Mo–Bi, the film's atom first); contacts within 1.17 times their covalent radii and 0.7 Å of both atoms' shortest: Mo–Bi 17.3 per nm² at 2.80–3.32 Å", "structure": {"cell_A": [[3.882, 7.764, 0.0], [-7.764, 3.882, 0.0], [0.0, 0.0, 38.4]], "symbols": "Gd O O Gd Bi Gd O O Gd Bi Gd O O Gd Bi Gd O O Gd Bi Gd O O Gd Bi Gd O O Gd Bi Gd O O Gd Bi Gd O O Gd Bi Gd O O Gd Bi Gd O O Gd Bi Mo N Mo Mo N Mo Mo N Mo Mo N Mo Mo N Mo Mo N Mo Mo N Mo Mo N Mo Mo N Mo Mo N Mo Mo N Mo Mo N Mo Mo N Mo Mo N Mo Mo N Mo Mo N Mo Mo N Mo Mo N Mo Mo N Mo Mo N Mo Mo N Mo Mo N Mo Mo N Mo Mo N Mo", "substrate_atoms": 50, "positions_from_the_learned_potential_A": [[-1.94, 5.83, 7.61], [-1.94, 7.77, 8.57], [-0.0, 5.83, 8.56], [-0.0, 7.77, 9.79], [-1.94, 5.82, 11.84], [-3.84, 3.88, 13.99], [-0.03, 5.85, 15.11], [-1.96, 7.79, 15.17], [-1.93, 5.82, 16.22], [-3.32, 3.92, 18.64], [-1.94, 9.71, 7.61], [-5.82, 3.88, 8.57], [-3.88, 1.94, 8.56], [-3.89, 3.88, 9.79], [-1.94, 9.71, 11.84], [-3.87, 7.78, 14.0], [-3.89, 1.95, 15.15], [-5.8, 3.87, 15.03], [-1.96, 9.75, 16.19], [-4.32, 8.61, 18.57], [-5.83, 5.83, 7.61], [1.94, 3.88, 8.57], [-3.88, 5.83, 8.56], [-3.89, 7.77, 9.79], [-5.82, 5.82, 11.84], [0.0, 0.01, 13.94], [-3.84, 5.82, 15.11], [1.95, 3.9, 15.09], [-5.81, 5.8, 16.1], [0.02, 0.13, 18.16], [1.94, 5.83, 7.61], [1.94, 7.77, 8.57], [-3.88, 9.71, 8.56], [3.88, 7.77, 9.79], [1.94, 5.82, 11.84], [0.0, 3.9, 13.98], [-3.88, 9.73, 15.07], [1.92, 7.79, 15.03], [1.93, 5.88, 16.11], [0.29, 3.26, 18.43], [-1.94, 1.94, 7.61], [-1.94, 3.88, 8.57], [-0.0, 1.94, 8.56], [-0.0, 3.88, 9.79], [-1.94, 1.94, 11.84], [-0.05, 7.8, 13.99], [0.01, 1.94, 15.03], [-1.92, 3.88, 15.13], [-1.91, 1.93, 16.16], [-0.67, 7.57, 18.74], [2.02, 8.6, 30.53], [0.07, 9.56, 30.79], [-6.58, 5.62, 30.45], [1.11, 6.62, 28.8], [2.09, 8.56, 28.56], [-3.76, 11.48, 28.65], [-0.83, 7.6, 26.83], [1.1, 6.63, 26.7], [2.09, 8.57, 26.52], [0.15, 9.54, 24.94], [-0.8, 7.58, 24.78], [-0.82, 2.74, 24.65], [2.11, 8.53, 22.86], [0.19, 9.52, 22.86], [-6.78, 5.69, 22.66], [1.04, 6.71, 20.98], [1.98, 8.68, 20.8], [-3.94, 11.5, 20.93], [0.08, 4.72, 30.53], [-1.87, 5.68, 30.79], [-4.64, 9.5, 30.45], [-0.83, 2.74, 28.8], [0.15, 4.67, 28.56], [-5.7, 7.6, 28.65], [-2.77, 3.71, 26.83], [-0.84, 2.75, 26.7], [0.15, 4.69, 26.52], [-1.8, 5.65, 24.94], [-2.71, 3.68, 24.78], [1.12, 6.62, 24.65], [0.21, 4.69, 22.89], [-1.72, 5.61, 22.86], [-4.75, 9.56, 22.7], [-0.84, 2.79, 21.02], [-0.03, 4.82, 20.87], [1.88, 3.86, 20.89], [-1.86, 10.54, 30.53], [-3.81, 11.51, 30.79], [-2.7, 3.68, 30.45], [-2.77, 8.57, 28.8], [-1.79, 10.5, 28.56], [0.13, 9.54, 28.65], [-4.71, 9.54, 26.83], [-2.78, 8.57, 26.7], [-1.79, 10.51, 26.52], [-3.74, 11.48, 24.99], [-4.68, 9.52, 24.79], [-4.7, 4.68, 24.65], [-1.79, 10.48, 22.81], [-3.69, 11.45, 22.98], [-2.89, 3.77, 22.68], [-2.8, 8.54, 20.98], [-1.98, 10.56, 20.76], [-0.08, 9.61, 20.85], [-3.81, 6.66, 30.53], [-5.75, 7.62, 30.79], [-0.76, 7.56, 30.45], [-4.71, 4.68, 28.8], [-3.73, 6.62, 28.56], [-1.82, 5.66, 28.65], [-6.65, 5.66, 26.83], [-4.72, 4.69, 26.7], [-3.73, 6.63, 26.52], [-5.68, 7.59, 24.96], [-6.59, 5.62, 24.77], [-2.76, 8.55, 24.65], [-3.69, 6.62, 22.86], [-5.61, 7.53, 22.9], [-0.83, 7.6, 22.69], [-4.7, 4.65, 21.0], [-3.95, 6.64, 20.82], [-2.02, 5.78, 20.87]], "relaxed_positions_A": [[-1.94, 5.83, 7.61], [-1.94, 7.77, 8.57], [-0.0, 5.83, 8.56], [-0.0, 7.77, 9.79], [-1.94, 5.82, 11.84], [-3.84, 3.85, 14.03], [-0.03, 5.83, 15.19], [-1.96, 7.76, 15.2], [-1.93, 5.81, 16.33], [-3.18, 3.93, 18.87], [-1.94, 9.71, 7.61], [-5.82, 3.88, 8.57], [-3.88, 1.94, 8.56], [-3.89, 3.88, 9.79], [-1.94, 9.71, 11.84], [-3.87, 7.74, 14.01], [-3.88, 1.93, 15.24], [-5.8, 3.85, 15.1], [-1.98, 9.72, 16.28], [-4.16, 8.4, 18.56], [-5.83, 5.83, 7.61], [1.94, 3.88, 8.57], [-3.88, 5.83, 8.56], [-3.89, 7.77, 9.79], [-5.82, 5.82, 11.84], [0.0, -0.01, 13.97], [-3.84, 5.79, 15.19], [1.95, 3.87, 15.13], [-5.82, 5.78, 16.22], [-0.0, 0.0, 18.23], [1.94, 5.83, 7.61], [1.94, 7.77, 8.57], [-3.88, 9.71, 8.56], [3.88, 7.77, 9.79], [1.94, 5.82, 11.84], [-0.0, 3.89, 14.01], [-3.88, 9.7, 15.1], [1.93, 7.77, 15.1], [1.95, 5.84, 16.22], [0.3, 3.27, 18.55], [-1.94, 1.94, 7.61], [-1.94, 3.88, 8.57], [-0.0, 1.94, 8.56], [-0.0, 3.88, 9.79], [-1.94, 1.94, 11.84], [-0.03, 7.78, 14.03], [0.01, 1.93, 15.09], [-1.91, 3.87, 15.2], [-1.89, 1.91, 16.28], [-0.69, 7.67, 18.88], [1.9, 8.74, 30.67], [-0.05, 9.71, 30.93], [-6.7, 5.76, 30.6], [0.99, 6.77, 28.94], [1.98, 8.7, 28.71], [-3.87, 11.62, 28.8], [-0.95, 7.74, 26.97], [0.99, 6.77, 26.84], [1.97, 8.71, 26.66], [0.02, 9.68, 25.02], [-0.95, 7.74, 24.91], [-0.92, 2.89, 24.78], [2.0, 8.68, 22.97], [0.04, 9.68, 22.97], [-6.77, 5.76, 22.76], [0.93, 6.82, 21.13], [1.98, 8.74, 20.94], [-3.86, 11.62, 21.03], [-0.04, 4.86, 30.67], [-1.99, 5.82, 30.93], [-4.76, 9.64, 30.6], [-0.95, 2.88, 28.94], [0.04, 4.82, 28.71], [-5.81, 7.74, 28.8], [-2.89, 3.85, 26.97], [-0.95, 2.89, 26.84], [0.03, 4.83, 26.66], [-1.92, 5.8, 25.03], [-2.88, 3.85, 24.91], [1.01, 6.75, 24.79], [0.08, 4.85, 23.03], [-1.9, 5.8, 23.01], [-4.81, 9.7, 22.76], [-0.96, 2.94, 21.12], [0.03, 4.9, 21.01], [1.97, 3.85, 20.96], [-1.98, 10.68, 30.67], [-3.93, 11.65, 30.93], [-2.81, 3.82, 30.6], [-2.89, 8.71, 28.94], [-1.91, 10.64, 28.71], [0.01, 9.68, 28.8], [-4.83, 9.68, 26.97], [-2.9, 8.71, 26.84], [-1.91, 10.65, 26.66], [-3.87, 11.63, 25.12], [-4.83, 9.69, 24.88], [-4.83, 4.83, 24.79], [-1.94, 10.67, 22.94], [-3.85, 11.61, 23.12], [-2.96, 3.88, 22.83], [-2.85, 8.64, 21.1], [-1.97, 10.64, 20.89], [-0.03, 9.69, 20.96], [-3.92, 6.8, 30.67], [-5.87, 7.76, 30.93], [-0.87, 7.7, 30.6], [-4.83, 4.82, 28.94], [-3.85, 6.76, 28.71], [-1.93, 5.8, 28.8], [-6.77, 5.8, 26.97], [-4.84, 4.83, 26.84], [-3.85, 6.77, 26.66], [-5.81, 7.74, 25.08], [-6.76, 5.79, 24.88], [-2.89, 8.7, 24.78], [-3.89, 6.76, 22.99], [-5.79, 7.73, 23.03], [-0.85, 7.7, 22.84], [-4.75, 4.77, 21.13], [-3.89, 6.7, 20.96], [-1.95, 5.82, 21.01]], "largest_force_eV_per_A": 0.072}, "run_times": ["structure search with the learned potential PET-MAD and D3 (122 atoms): 166 s on 16 vCPUs (AMD EPYC).", "r²SCAN+rVV10 relaxation of a slab in our DFT code, 4 runs (50 to 122 atoms): 168 to 2,722 s each on 16 vCPUs (AMD EPYC).", "r²SCAN+rVV10 single point of a slab in our DFT code, 4 runs (50 to 122 atoms): 84 to 1,437 s each on 16 vCPUs (AMD EPYC, Intel Xeon).", "r²SCAN+rVV10 relaxation of a slab in our DFT code (72 atoms): 96 s on 16 vCPUs (AMD EPYC).", "r²SCAN+rVV10 single point of a slab in our DFT code (72 atoms): 53 s on 16 vCPUs (AMD EPYC)."]}